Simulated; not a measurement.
{"formula": "Rb2(OH)I", "space_group": "P2_1/m", "property": "Bader charges", "method": {"name": "r²SCAN+rVV10, with Bader's analysis of the density", "program": "our DFT code", "known_error": "In our tests on over 100 crystals, our DFT code's and VASP's mean charges of an element differed by 0.01 e in the median, and by about 0.3 e at most, in perchlorates, where our DFT code's match a calculation with all the electrons."}, "notes": ["A Bader charge is not an oxidation state: in a salt it's usually smaller, and in an alloy it also counts how the atoms share the space.", "Our own script averages the atoms' charges, and gives any maximum of the density on a bond between two like atoms of a non-metal or metalloid to those atoms.", "The values leave out spin–orbit coupling.", "The remaining notes are on the crystal's structure and ground state.", "The gap in r²SCAN+rVV10 is typically 20 to 30% too narrow, by our tests."], "values": {"mean_charges_e": {"Rb": 0.83, "O": -1.34, "H": 0.49, "I": -0.8}, "mean_basin_volumes_Å3": {"Rb": 29.1, "O": 21.4, "H": 4.2, "I": 59.2}}, "structure": {"cell": {"a": 7.313, "b": 4.483, "c": 9.294, "beta": 108.93}, "sites": [["Rb", "2e", 0.1975, 0.25, 0.369], ["Rb", "2e", 0.2048, 0.25, 0.9702], ["O", "2e", 0.8209, 0.25, 0.8337], ["H", "2e", 0.6813, 0.25, 0.7957], ["I", "2e", 0.6703, 0.25, 0.2998]], "relaxed_in": "r²SCAN+rVV10", "starting_structure": "a calculated one, made by putting other elements into a structure from the Materials Project or the Crystallography Open Database and relaxing it with the learned potential PET-OMat"}, "ground_state": {"method": "r²SCAN+rVV10", "program": "our DFT code", "energy_above_hull_meV_per_atom": 6, "magnetic_order": "none"}, "run_times": {"this_property": ["Our DFT code, r²SCAN+rVV10 single point with Bader charges (10 atoms, 140 k-points): 12 s on 16 vCPUs (Intel Xeon)."]}}